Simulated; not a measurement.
{"material": "amorphous InLaO₃ on 4H-SiC", "family": "amorphous insulators on GaN and silicon carbide", "design": {"channel": "4H-SiC", "host": "La", "guest": "In", "share": 0.5, "nitrogen": 0}, "what": "one cell of amorphous InLaO₃", "formula": "In20La20O60", "method": "Quenched from the melt with the learned potential PET-MAD, which also gave the vibrations, and relaxed with its cell in r²SCAN (our DFT code). The gap with vibrations is from one snapshot, so its difference from the gap at rest is noisy. A gap is at Γ. It passes over one filled level for every 20 anions, and up to as many empty ones that are spread over fewer than ten atoms. The optical permittivity is from r²SCAN in VASP.", "check_against_measurements": {"summary": "Barriers for holes were compared with 18 photoemission values from three groups, mostly of simple oxides on GaN. A change of insulator within one group's values was 0.63 eV off, against 1.03 eV for predicting no change, but among the metal oxides alone it was hardly better than predicting no change. Barriers for electrons failed the same check (1.6 eV off, no better than no change), and oxynitrides, the interface's own dipole and the other properties are unchecked.", "properties": {"barrier for holes": {"bar": "missed, with an error in a change of 0.63 eV, where 0.5 was allowed and predicting no change gives 1.03", "least_change_taken_as_resolved": "0.65 eV"}}, "failed": {"barrier for electrons": "an error in a change of 1.63 eV, against a bar of 0.50 and 1.60 for predicting no change"}}, "known_limit": "Against 12 measured cases on GaN and SiC, ten of this method's conduction edges were within about 0.8 eV, as often high as low. MgO's was about 3 eV too low, and that of an oxide of Al and Ti 1.5 eV too high. So a change in the barrier for electrons between insulators was no better than predicting none.", "caveats": ["By our own rule, a cell is partly crystallised if its cations' strongest Bragg peak is over half a perfect crystal's. Glassy ones have 0.15 to 0.4 of it, and some lie between.", "The hybrid's gaps of these glasses can miss those of real films by about 2 eV either way. Silica's is 9.9 eV against a measured 8.9 (Afanas'ev and Stesmans, 2000), and MgO's barriers on GaN are 2.3 eV for holes and 0.1 for electrons, against a measured 1.2 and 2.8 (Supardan and colleagues, 2019)."], "quench_ps": 13.8, "partly_crystallised": false, "density_g_cm3": 6.531, "optical_permittivity_zz": 4.322, "gap_ev": {"r2scan": 2.503, "hse06": 3.433, "dielectric_dependent_pbe0": 3.999, "dielectric_dependent_pbe0_with_vibrations": 3.818}, "cations": {"In": {"anions_around": 5.3, "median_bond_angstrom": 2.157}, "La": {"anions_around": 6.85, "median_bond_angstrom": 2.495}}, "largest_force_left_ev_angstrom": 0.028, "structure_from_learned_potential": {"lattice_angstrom": [[11.522, 0.0, 0.0], [0.0, 11.522, 0.0], [0.0, 0.0, 11.522]], "sites_fractional": [["O", 0.0243, 0.9632, 0.8123], ["La", 0.9871, 0.7754, 0.8963], ["O", 0.6017, 0.5245, 0.5752], ["O", 0.7988, 0.504, 0.7132], ["In", 0.019, 0.3226, 0.0349], ["La", 0.6511, 0.792, 0.4027], ["O", 0.4042, 0.115, 0.5378], ["La", 0.3496, 0.6621, 0.2825], ["O", 0.7464, 0.1232, 0.3212], ["O", 0.1649, 0.4104, 0.0897], ["In", 0.4018, 0.4604, 0.817], ["O", 0.1814, 0.0643, 0.3613], ["La", 0.6604, 0.3607, 0.69], ["O", 0.8686, 0.4339, 0.0727], ["O", 0.4426, 0.3607, 0.6662], ["In", 0.5742, 0.2199, 0.9232], ["In", 0.0628, 0.1121, 0.5201], ["In", 0.7585, 0.2868, 0.0909], ["O", 0.4724, 0.7159, 0.4496], ["In", 0.3494, 0.1498, 0.3647], ["O", 0.9418, 0.2056, 0.1638], ["O", 0.7724, 0.9102, 0.7846], ["La", 0.8354, 0.099, 0.8354], ["In", 0.1085, 0.1851, 0.2472], ["O", 0.4511, 0.489, 0.2208], ["O", 0.1336, 0.6844, 0.0148], ["O", 0.9146, 0.9476, 0.0261], ["O", 0.1648, 0.1705, 0.0706], ["O", 0.0398, 0.4763, 0.5894], ["La", 0.5864, 0.4325, 0.3729], ["La", 0.9073, 0.8793, 0.6214], ["O", 0.5844, 0.4909, 0.8609], ["In", 0.0614, 0.0431, 0.9813], ["O", 0.9512, 0.9749, 0.4292], ["O", 0.801, 0.6627, 0.9042], ["O", 0.7192, 0.6018, 0.3672], ["O", 0.7617, 0.7502, 0.567], ["O", 0.011, 0.2385, 0.3962], ["O", 0.489, 0.0585, 0.9641], ["La", 0.0542, 0.3216, 0.7245], ["In", 0.3175, 0.1167, 0.958], ["In", 0.8424, 0.2845, 0.3643], ["In", 0.1978, 0.9499, 0.7542], ["O", 0.0865, 0.8818, 0.2133], ["O", 0.3597, 0.0873, 0.183], ["O", 0.3755, 0.909, 0.7397], ["La", 0.3546, 0.7619, 0.9188], ["O", 0.8879, 0.7012, 0.1578], ["In", 0.2667, 0.9283, 0.1808], ["La", 0.3511, 0.3388, 0.1339], ["O", 0.2468, 0.2939, 0.3029], ["O", 0.7572, 0.3116, 0.8909], ["O", 0.0123, 0.4504, 0.8887], ["O", 0.6285, 0.1568, 0.7552], ["O", 0.5136, 0.9796, 0.365], ["O", 0.7304, 0.3712, 0.2499], ["O", 0.5084, 0.2335, 0.3355], ["La", 0.5668, 0.9583, 0.7838], ["In", 0.8322, 0.4847, 0.8947], ["O", 0.1521, 0.9518, 0.5766], ["O", 0.3686, 0.5425, 0.9849], ["O", 0.2269, 0.9553, 0.9839], ["In", 0.1745, 0.5233, 0.9514], ["O", 0.7028, 0.8967, 0.2165], ["O", 0.2398, 0.1304, 0.7894], ["La", 0.8781, 0.9964, 0.2286], ["O", 0.4157, 0.6359, 0.7381], ["In", 0.1047, 0.8715, 0.4053], ["La", 0.1497, 0.6399, 0.6473], ["O", 0.3937, 0.2854, 0.9192], ["La", 0.6621, 0.6691, 0.7469], ["O", 0.9675, 0.7118, 0.7114], ["O", 0.7147, 0.3084, 0.4969], ["O", 0.0272, 0.7282, 0.4864], ["La", 0.1273, 0.4354, 0.4063], ["O", 0.939, 0.1517, 0.6541], ["O", 0.9974, 0.2004, 0.9033], ["In", 0.4334, 0.5778, 0.5708], ["O", 0.5714, 0.3259, 0.0732], ["La", 0.8687, 0.5802, 0.5258], ["O", 0.7123, 0.1225, 0.0345], ["O", 0.1838, 0.7683, 0.8011], ["O", 0.2203, 0.4689, 0.7837], ["O", 0.9268, 0.4642, 0.3529], ["O", 0.3747, 0.7945, 0.1257], ["La", 0.3893, 0.9023, 0.5231], ["In", 0.3303, 0.2226, 0.6617], ["La", 0.7163, 0.7833, 0.0443], ["In", 0.0619, 0.7008, 0.1802], ["O", 0.1776, 0.2561, 0.5724], ["In", 0.8157, 0.5432, 0.2204], ["O", 0.2774, 0.8434, 0.3558], ["O", 0.5867, 0.9307, 0.5808], ["O", 0.28, 0.5549, 0.4888], ["O", 0.566, 0.7819, 0.8997], ["La", 0.617, 0.1144, 0.4859], ["In", 0.5456, 0.5085, 0.0437], ["O", 0.1629, 0.5974, 0.2771], ["La", 0.5692, 0.0637, 0.1881], ["O", 0.6623, 0.6107, 0.123]]}, "structure_after_r2scan": {"lattice_angstrom": [[12.063, -0.235, 0.091], [-0.235, 11.064, 0.391], [0.091, 0.391, 11.514]], "sites_fractional": [["O", 0.0169, 0.9372, 0.8232], ["La", 0.0032, 0.7317, 0.8879], ["O", 0.6017, 0.5338, 0.5572], ["O", 0.7852, 0.5153, 0.7061], ["In", 0.991, 0.3232, 0.0239], ["La", 0.6574, 0.7993, 0.4146], ["O", 0.3952, 0.1063, 0.5357], ["La", 0.3484, 0.6749, 0.288], ["O", 0.7676, 0.1099, 0.3597], ["O", 0.1529, 0.3631, 0.0771], ["In", 0.4001, 0.4659, 0.8166], ["O", 0.184, 0.0741, 0.3487], ["La", 0.6527, 0.3636, 0.6839], ["O", 0.8608, 0.4323, 0.067], ["O", 0.4377, 0.3694, 0.6638], ["In", 0.551, 0.2223, 0.9375], ["In", 0.0758, 0.1091, 0.5058], ["In", 0.7276, 0.3017, 0.0962], ["O", 0.4799, 0.7111, 0.4352], ["In", 0.3451, 0.1744, 0.3696], ["O", 0.9537, 0.1875, 0.1583], ["O", 0.7481, 0.9227, 0.8098], ["La", 0.8152, 0.101, 0.8816], ["In", 0.1154, 0.2117, 0.2293], ["O", 0.4627, 0.5285, 0.2042], ["O", 0.1518, 0.6725, 0.0175], ["O", 0.8918, 0.9593, 0.0358], ["O", 0.1761, 0.1062, 0.0906], ["O", 0.0349, 0.462, 0.5999], ["La", 0.6, 0.4655, 0.3531], ["La", 0.9021, 0.9088, 0.6455], ["O", 0.5762, 0.4924, 0.8505], ["In", 0.0538, 0.0189, 0.988], ["O", 0.963, 0.9572, 0.4391], ["O", 0.8033, 0.6686, 0.8865], ["O", 0.7492, 0.6233, 0.3613], ["O", 0.7702, 0.7652, 0.5761], ["O", 0.0161, 0.2405, 0.3836], ["O", 0.4614, 0.0474, 0.9617], ["La", 0.0684, 0.2963, 0.7256], ["In", 0.3007, 0.1153, 0.9483], ["In", 0.8493, 0.2848, 0.3835], ["In", 0.1901, 0.9438, 0.756], ["O", 0.0878, 0.8773, 0.219], ["O", 0.3789, 0.119, 0.1975], ["O", 0.3671, 0.9144, 0.7479], ["La", 0.3366, 0.7726, 0.934], ["O", 0.9177, 0.6911, 0.1228], ["In", 0.2532, 0.9654, 0.2068], ["La", 0.367, 0.3587, 0.1364], ["O", 0.2488, 0.3159, 0.2979], ["O", 0.7639, 0.3097, 0.894], ["O", 0.0114, 0.4698, 0.8816], ["O", 0.6116, 0.1635, 0.7783], ["O", 0.5203, 0.9757, 0.3636], ["O", 0.7375, 0.363, 0.2607], ["O", 0.4964, 0.2797, 0.3678], ["La", 0.5531, 0.9584, 0.7916], ["In", 0.8336, 0.4866, 0.8807], ["O", 0.1543, 0.9434, 0.5787], ["O", 0.3623, 0.5434, 0.9804], ["O", 0.2121, 0.943, 0.9459], ["In", 0.1803, 0.5068, 0.9508], ["O", 0.7046, 0.8842, 0.2161], ["O", 0.2292, 0.1413, 0.7795], ["La", 0.8769, 0.9991, 0.2458], ["O", 0.4268, 0.6448, 0.7181], ["In", 0.1062, 0.8591, 0.4144], ["La", 0.1542, 0.6284, 0.6418], ["O", 0.3848, 0.2875, 0.9294], ["La", 0.655, 0.677, 0.7383], ["O", 0.9802, 0.7191, 0.6881], ["O", 0.7224, 0.3105, 0.5081], ["O", 0.0581, 0.68, 0.4528], ["La", 0.1237, 0.4421, 0.4103], ["O", 0.9603, 0.1331, 0.6454], ["O", 0.9989, 0.188, 0.9064], ["In", 0.4343, 0.5602, 0.5638], ["O", 0.5634, 0.3516, 0.0665], ["La", 0.8814, 0.5925, 0.5278], ["O", 0.6769, 0.1262, 0.0501], ["O", 0.1883, 0.7445, 0.7971], ["O", 0.2249, 0.4558, 0.7848], ["O", 0.9306, 0.4667, 0.3528], ["O", 0.3675, 0.8441, 0.1365], ["La", 0.3924, 0.8873, 0.5359], ["In", 0.3288, 0.2255, 0.6463], ["La", 0.7453, 0.7878, 0.0377], ["In", 0.0765, 0.6952, 0.1816], ["O", 0.1857, 0.2592, 0.5548], ["In", 0.8312, 0.5444, 0.2169], ["O", 0.2761, 0.85, 0.3714], ["O", 0.5769, 0.9236, 0.5951], ["O", 0.2821, 0.5595, 0.4888], ["O", 0.5567, 0.7537, 0.938], ["La", 0.6049, 0.1264, 0.4681], ["In", 0.5493, 0.5578, 0.0246], ["O", 0.183, 0.5781, 0.2532], ["La", 0.5313, 0.9904, 0.1639], ["O", 0.6849, 0.5985, 0.123]]}, "run_times": ["r²SCAN and HSE06 on the channel's crystal in our DFT code (8 atoms): 8 s on 16 vCPUs (Intel Xeon).", "melt, quench and vibrations of the glass with PET-MAD, 6 runs (100 atoms): 862 to 1,964 s each on 4 vCPUs (AMD EPYC, Intel Xeon).", "r²SCAN relaxation of the glass in our DFT code, 6 runs (100 atoms): 172 to 938 s each on 16 vCPUs (AMD EPYC, Intel Xeon).", "levels of the glass in our DFT code, once with HSE06 and twice with dielectric-dependent PBE0, 6 runs (100 atoms): 306 to 519 s each on 16 vCPUs (AMD EPYC, Intel Xeon).", "melt and quench of the insulator on the channel with PET-MAD, 10 runs (275 atoms): 646 to 1,618 s each on 16 vCPUs (AMD EPYC, Intel Xeon).", "r²SCAN relaxation of the stack in our DFT code, 10 runs (371 atoms): 220 to 592 s each on 16 vCPUs (AMD EPYC, Intel Xeon)."]}